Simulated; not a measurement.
{"formula": "K2LiLaBr6", "space_group": "P2_1/c", "property": "electric field gradients and quadrupole couplings", "method": {"name": "r²SCAN+rVV10", "program": "dft", "known_error": "In our tests on 74 crystals, 83 quadrupole couplings of various elements lay typically 10% from the measured ones, and within 25% four times in five, though small ones can be far off."}, "notes": ["The gradients are for atoms at rest. Vzz is the tensor's principal value of largest size. A coupling is the size of eQVzz/h, for the isotope's tabulated quadrupole moment Q (Stone, IAEA, INDC(NDS)-0833, 2021). A site's number counts its element's sites in the structure's order.", "The remaining notes are on the crystal's structure and ground state.", "The gap of a halide in r²SCAN+rVV10 is typically 25 to 35% too narrow, by our tests."], "caution": "Some of these results are doubtful; see the notes after them.", "structure": {"cell": {"a": 7.432, "b": 7.95, "c": 12.992, "beta": 123.86}, "sites": [["K", "4e", 0.2165, 0.0837, 0.7465], ["Li", "2a", 0, 0, 0], ["La", "2d", 0.5, 0, 0.5], ["Br", "4e", 0.125, 0.2002, 0.4455], ["Br", "4e", 0.2534, 0.6876, 0.4478], ["Br", "4e", 0.3465, 0.0257, 0.2389]], "relaxed_in": "r²SCAN+rVV10", "starting_structure": "a calculated one from the Alexandria database"}, "values": {"sites": {"K": {"Vzz_1e21_V_per_m2": -0.73, "asymmetry": 0.32, "isotope": "39K", "quadrupole_coupling_size_MHz": 1.06, "highest_NQR_line_MHz": 0.541}, "Li": {"Vzz_1e21_V_per_m2": -0.017, "asymmetry": 0.99, "isotope": "7Li", "quadrupole_coupling_size_MHz": 0.016, "highest_NQR_line_MHz": 0.009}, "La": {"Vzz_1e21_V_per_m2": 1.32, "asymmetry": 0.58, "isotope": "139La", "quadrupole_coupling_size_MHz": 6.58, "highest_NQR_line_MHz": 1.36}, "Br1": {"Vzz_1e21_V_per_m2": 6.0, "asymmetry": 0.32, "Vzz_axis": "at 17° to its shortest bond (to Li)", "isotope": "79Br", "quadrupole_coupling_size_MHz": 44.8, "highest_NQR_line_MHz": 22.8}, "Br2": {"Vzz_1e21_V_per_m2": 6.76, "asymmetry": 0.33, "Vzz_axis": "towards a neighbouring La", "isotope": "79Br", "quadrupole_coupling_size_MHz": 50.5, "highest_NQR_line_MHz": 25.7}, "Br3": {"Vzz_1e21_V_per_m2": 6.38, "asymmetry": 0.55, "Vzz_axis": "at 18° to its shortest bond (to Li)", "isotope": "79Br", "quadrupole_coupling_size_MHz": 47.7, "highest_NQR_line_MHz": 25.0}}}, "ground_state": {"method": "r²SCAN+rVV10", "program": "dft", "energy_above_hull_meV_per_atom": 48, "magnetic_order": "none"}, "notes_on_the_results": {"notes": ["By Löwdin's projections, Br1's p orbital along the axis of Vzz holds 1.80 electrons, and the two across it 1.89 each on average; Br2's p orbital along the axis of Vzz holds 1.79 electrons, and the two across it 1.89 each on average; Br3's p orbital along the axis of Vzz holds 1.80 electrons, and the two across it 1.89 each on average. These counts move charge from anions to cations, so they compare only between sites with like neighbours, and to about 0.03 electron. In our tests an imbalance of under 0.2 electron followed the gradient poorly.", "Where the asymmetry is near 1, Vzz's sign and axis say little."]}, "run_times": {"this_property": ["r²SCAN+rVV10 single point with electric field gradients (20 atoms, 72 k-points): 22 s on 16 vCPUs (Intel Xeon).", "r²SCAN+rVV10 single point (20 atoms, 72 k-points): 15 s on 16 vCPUs (AMD EPYC).", "Together these used 9.9 vCPU-minutes."]}}